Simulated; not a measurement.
{"pair": "Ti–Ga", "atomic_numbers": [22, 31], "series": ["Short-range repulsion between Ti and another atom", "Short-range repulsion between Ga and another atom"], "about": "The energy of two neutral atoms as they're pushed together, over that of the separate atoms in the same method. It sets how an ion scatters and slows in plasma etching, sputtering and implantation. Each value is that of the lowest electronic state found with the nuclei at rest. A real collision can be too fast to stay in that state, and can eject electrons, and in a solid the neighbours change the last few eV.", "method": "All-electron calculations in PySCF, spin-unrestricted, with scalar relativity (spin-free X2C), Gaussian nuclei, density fitting and no spin–orbit coupling. The basis is Dyall's uncontracted all-electron triple-zeta one, to which we added even-tempered diffuse functions, and d and f functions in its gaps. It has no counterpoise correction. Of the functionals, r²SCAN is the main one, and only ωB97M-V has a term for dispersion.", "search": "At each distance r²SCAN searched the spins and the numbers of filled σ, π, δ and φ orbitals, in the like double-zeta basis, with real orbitals and the symmetry C2v. It moved one electron at a time, tried the neighbouring distances' configurations and orbitals, and tried opposite spins on the two atoms. The other methods ranked up to twelve of its configurations within 2 eV of its lowest, in that basis. Its own lowest few and each of theirs were then run in the triple-zeta basis, where each method gives its lowest. They all start from r²SCAN's orbitals, so they can miss a state that it puts higher or lacks, as where Hartree–Fock would part the two spins further, or slide into another of the same symmetry. No solution's stability was tested, so one may be a saddle point, and too high. For each free atom, up to eight within 2 eV were run in every method. A d-block atom was also run from every high-spin filling of its s and d orbitals, and of their hybrids. Under about 100 eV, Hartree–Fock then made a like search of its own for the pair, and gives the lower of its two results. MP2 and CCSD(T) weren't run on that search's states.", "correlated_methods": "CCSD(T) is unrestricted MP2 in the triple-zeta basis, plus the difference between CCSD(T) and MP2 in the double-zeta one, without its highest empty orbitals. For the pair it's the lowest over the configurations that are lowest in r²SCAN, ωB97M-V or MP2. A run with an amplitude over 0.6 has broken down, and isn't counted, for the pair or for an atom. CCSD(T) also needs the same Hartree–Fock determinant in both bases. So under 100 eV it isn't given where a jump in the difference between their MP2 correlation energies suggests otherwise, as at about 0.2% of points. MP2 and CCSD(T) correlate the outer 33 of the 53 electrons, and are given only at distances where a gap still lies between those and the rest. In MP2 tests of four heavy pairs that freeze shallow shells, that raised the repulsion by up to 4% at 20 to 110 eV, and by up to 16% at a few eV.", "formulas": "ZBL, Kr–C and Molière aren't calculations of this pair. They're the general screened Coulomb formulas that simulators of sputtering and implantation use, with the last two on Firsov's screening length, as in SDTrimSP's manual (Mutzke et al., report IPP 2019-02).", "numerical_checks": "A sample of 89 pairs was searched again, about twice as widely. Atoms with open d shells are the hardest to search, and there is one such atom in 39 of those pairs, and two in 14. Of the sample's 1845 distances, the second search was over 0.05 eV lower at 5 (at worst by 0.08 eV, for Mg–La at 2.2 Å, or 4% of its energy of 2.11 eV), and the first at 4 (at worst by 0.12 eV, for Br–Zr at 2 Å, or 7.1% of its energy of -1.67 eV). At 24 test geometries of 12 pairs, a much finer grid, exact integrals on the same density, and dropping fewer nearly dependent functions each moved r²SCAN's repulsion by at most 0.004 eV, and at most 0.7%.", "lab_check": "This sort of pair hasn't been checked against measurements, which we have only for pairs of noble gases. Pairs of noble gases missed our check against 26 curves of 14 pairs, which were fitted to the scattering of fast beams between 1954 and 1974, and mostly come from one review (Leonas, Sov. Phys. Usp. 15, 266 (1973)). At the middles of those curves, from 0.4 to 78 eV, r²SCAN's closest approach is off by a mean 5.4% (the mark was 5%, the signed mean is +3.7% and the worst 13%), CCSD(T)'s by 5.4% and the ZBL formula's by 9.7%. In its changes between pairs, of a mean 0.61 Å, r²SCAN is off by 21% (the mark was a third), with the right sign in 219 of the 222 over 0.1 Å.", "doubts": ["CCSD(T) puts the free Ti atom's configuration that is lowest in r²SCAN 0.9 eV over another. So the two methods' curves end in unlike atoms, and r²SCAN's last few eV are less sure, as are the formulas' errors against them."], "free_atoms_in_r²SCAN": {"Ti": {"spin": 4, "highest_filled_level_eV": -2.77, "spin_in_other_methods": {"PBE0": 2, "ωB97M-V": 2, "Hartree–Fock": 2, "MP2": 2, "CCSD(T)": 2}}, "Ga": {"spin": 1, "highest_filled_level_eV": -3.18}}, "energies_eV": [{"distance_Å": 0.25, "r²SCAN": 7472.4, "LDA": 7455.3, "PBE0": 7469.0, "ωB97M-V": 7473.7, "Hartree–Fock": 7478.2, "MP2": 7476.7, "CCSD(T)": 7476.7, "ZBL": 7508.2, "Kr–C": 7570.5, "Molière": 7508.1}, {"distance_Å": 0.3, "r²SCAN": 4833.5, "LDA": 4819.2, "PBE0": 4831.0, "ωB97M-V": 4834.8, "Hartree–Fock": 4838.9, "MP2": 4836.6, "CCSD(T)": 4836.7, "ZBL": 4900.8, "Kr–C": 4993.1, "Molière": 5104.5}, {"distance_Å": 0.35, "r²SCAN": 3306.6, "LDA": 3294.2, "PBE0": 3304.6, "ωB97M-V": 3307.9, "Hartree–Fock": 3311.8, "MP2": 3309.6, "CCSD(T)": 3309.7, "ZBL": 3336.5, "Kr–C": 3427.6, "Molière": 3632.9}, {"distance_Å": 0.4, "r²SCAN": 2363.4, "LDA": 2352.7, "PBE0": 2361.9, "ωB97M-V": 2364.7, "Hartree–Fock": 2369.7, "MP2": 2366.6, "CCSD(T)": 2366.9, "ZBL": 2347.7, "Kr–C": 2425.5, "Molière": 2671.4}, {"distance_Å": 0.45, "r²SCAN": 1673.5, "LDA": 1665.0, "PBE0": 1672.2, "ωB97M-V": 1674.6, "Hartree–Fock": 1677.7, "MP2": 1675.1, "CCSD(T)": 1675.3, "ZBL": 1696.3, "Kr–C": 1758.5, "Molière": 2011.6}, {"distance_Å": 0.5, "r²SCAN": 1182.1, "LDA": 1175.4, "PBE0": 1181.2, "ωB97M-V": 1183.3, "Hartree–Fock": 1185.1, "MP2": 1183.1, "CCSD(T)": 1183.4, "ZBL": 1252.7, "Kr–C": 1300.7, "Molière": 1541.8}, {"distance_Å": 0.6, "r²SCAN": 631.2, "LDA": 626.5, "PBE0": 631.0, "ωB97M-V": 632.7, "Hartree–Fock": 634.0, "MP2": 631.8, "CCSD(T)": 632.4, "ZBL": 719.2, "Kr–C": 747.0, "Molière": 940.3}, {"distance_Å": 0.7, "r²SCAN": 368.2, "LDA": 364.5, "PBE0": 368.3, "ωB97M-V": 369.6, "Hartree–Fock": 371.8, "MP2": 368.7, "CCSD(T)": 369.5, "ZBL": 435.0, "Kr–C": 451.4, "Molière": 593.3}, {"distance_Å": 0.8, "r²SCAN": 229.4, "LDA": 226.3, "PBE0": 229.7, "ωB97M-V": 230.8, "Hartree–Fock": 234.0, "MP2": 230.0, "CCSD(T)": 231.0, "ZBL": 273.4, "Kr–C": 283.6, "Molière": 383.0}, {"distance_Å": 0.9, "r²SCAN": 147.4, "LDA": 144.4, "PBE0": 147.8, "ωB97M-V": 148.8, "Hartree–Fock": 152.5, "MP2": 147.9, "CCSD(T)": 149.2, "ZBL": 177.1, "Kr–C": 183.5, "Molière": 251.5}, {"distance_Å": 1.0, "r²SCAN": 94.9, "LDA": 92.16, "PBE0": 95.47, "ωB97M-V": 96.27, "Hartree–Fock": 100.5, "MP2": 95.38, "CCSD(T)": 96.78, "ZBL": 117.5, "Kr–C": 121.5, "Molière": 167.2}, {"distance_Å": 1.1, "r²SCAN": 61.21, "LDA": 58.75, "PBE0": 61.85, "ωB97M-V": 62.47, "Hartree–Fock": 66.71, "MP2": 61.04, "CCSD(T)": 62.86, "ZBL": 79.57, "Kr–C": 81.88, "Molière": 112.4}, {"distance_Å": 1.2, "r²SCAN": 39.31, "LDA": 37.12, "PBE0": 39.98, "ωB97M-V": 40.43, "Hartree–Fock": 44.89, "MP2": 39.13, "CCSD(T)": 40.75, "ZBL": 54.86, "Kr–C": 55.95, "Molière": 76.12}, {"distance_Å": 1.3, "r²SCAN": 25.47, "LDA": 23.5, "PBE0": 26.08, "ωB97M-V": 26.47, "Hartree–Fock": 30.47, "MP2": 25.28, "CCSD(T)": 26.71, "ZBL": 38.44, "Kr–C": 38.66, "Molière": 51.94}, {"distance_Å": 1.4, "r²SCAN": 16.65, "LDA": 14.86, "PBE0": 17.2, "ωB97M-V": 17.56, "Hartree–Fock": 21.18, "MP2": 16.43, "CCSD(T)": 17.73, "ZBL": 27.34, "Kr–C": 26.95, "Molière": 35.64}, {"distance_Å": 1.5, "r²SCAN": 10.94, "LDA": 9.032, "PBE0": 11.37, "ωB97M-V": 11.68, "Hartree–Fock": 14.84, "MP2": 10.68, "CCSD(T)": 11.62, "ZBL": 19.7, "Kr–C": 18.92, "Molière": 24.59}, {"distance_Å": 1.6, "r²SCAN": 6.997, "LDA": 5.186, "PBE0": 7.36, "ωB97M-V": 7.672, "Hartree–Fock": 10.28, "MP2": 6.621, "CCSD(T)": 7.536, "ZBL": 14.38, "Kr–C": 13.36, "Molière": 17.04}, {"distance_Å": 1.8, "r²SCAN": 2.288, "LDA": 1.026, "PBE0": 2.627, "ωB97M-V": 3.228, "Hartree–Fock": 4.87, "MP2": 1.998, "CCSD(T)": 2.942, "ZBL": 7.924, "Kr–C": 6.754, "Molière": 8.273}, {"distance_Å": 2.0, "r²SCAN": -0.204, "LDA": -1.119, "PBE0": 0.116, "ωB97M-V": 0.818, "Hartree–Fock": 2.139, "MP2": 0.772, "CCSD(T)": 0.866, "ZBL": 4.539, "Kr–C": 3.464, "Molière": 4.067}, {"distance_Å": 2.2, "r²SCAN": -1.301, "LDA": -2.12, "PBE0": -0.98, "ωB97M-V": -0.243, "Hartree–Fock": 0.809, "MP2": -0.165, "CCSD(T)": -0.237, "ZBL": 2.684, "Kr–C": 1.797, "Molière": 2.02}], "closest_approach": {"about": "The turning point of a head-on collision with that energy in the centre-of-mass frame, by interpolating each method's energies.", "values": [{"energy_eV": 1, "distance_Å": {"r²SCAN": 1.885, "LDA": 1.802, "PBE0": 1.911, "ωB97M-V": 1.979, "Hartree–Fock": 2.159, "MP2": 1.959, "CCSD(T)": 1.983, "ZBL": 2.603, "Kr–C": 2.381, "Molière": 2.403}, "formulas'_errors_in_%_of_r²SCAN's_distance": {"ZBL": 38.1, "Kr–C": 26.3, "Molière": 27.5}, "of_the_methods_but_Hartree–Fock": {"spread_in_%_of_r²SCAN's_distance": 9.6, "against_ZBL": "all stop the atoms closer together"}}, {"energy_eV": 3, "distance_Å": {"r²SCAN": 1.76, "LDA": 1.687, "PBE0": 1.779, "ωB97M-V": 1.814, "Hartree–Fock": 1.921, "MP2": 1.73, "CCSD(T)": 1.796, "ZBL": 2.157, "Kr–C": 2.044, "Molière": 2.087}, "formulas'_errors_in_%_of_r²SCAN's_distance": {"ZBL": 22.5, "Kr–C": 16.1, "Molière": 18.5}, "of_the_methods_but_Hartree–Fock": {"spread_in_%_of_r²SCAN's_distance": 7.2, "against_ZBL": "all stop the atoms closer together"}}, {"energy_eV": 10, "distance_Å": {"r²SCAN": 1.521, "LDA": 1.48, "PBE0": 1.53, "ωB97M-V": 1.537, "Hartree–Fock": 1.608, "MP2": 1.515, "CCSD(T)": 1.535, "ZBL": 1.72, "Kr–C": 1.684, "Molière": 1.747}, "formulas'_errors_in_%_of_r²SCAN's_distance": {"ZBL": 13.1, "Kr–C": 10.7, "Molière": 14.9}, "of_the_methods_but_Hartree–Fock": {"spread_in_%_of_r²SCAN's_distance": 3.8, "against_ZBL": "all stop the atoms closer together"}}, {"energy_eV": 30, "distance_Å": {"r²SCAN": 1.262, "LDA": 1.247, "PBE0": 1.267, "ωB97M-V": 1.27, "Hartree–Fock": 1.304, "MP2": 1.261, "CCSD(T)": 1.272, "ZBL": 1.372, "Kr–C": 1.37, "Molière": 1.446}, "formulas'_errors_in_%_of_r²SCAN's_distance": {"ZBL": 8.7, "Kr–C": 8.6, "Molière": 14.6}, "of_the_methods_but_Hartree–Fock": {"spread_in_%_of_r²SCAN's_distance": 2.0, "against_ZBL": "all stop the atoms closer together"}}, {"energy_eV": 100, "distance_Å": {"r²SCAN": 0.988, "LDA": 0.982, "PBE0": 0.989, "ωB97M-V": 0.991, "Hartree–Fock": 1.001, "MP2": 0.989, "CCSD(T)": 0.992, "ZBL": 1.041, "Kr–C": 1.049, "Molière": 1.13}, "formulas'_errors_in_%_of_r²SCAN's_distance": {"ZBL": 5.3, "Kr–C": 6.1, "Molière": 14.3}, "of_the_methods_but_Hartree–Fock": {"spread_in_%_of_r²SCAN's_distance": 1.1, "against_ZBL": "all stop the atoms closer together"}}, {"energy_eV": 300, "distance_Å": {"r²SCAN": 0.742, "LDA": 0.74, "PBE0": 0.742, "ωB97M-V": 0.743, "Hartree–Fock": 0.745, "MP2": 0.742, "CCSD(T)": 0.743, "ZBL": 0.779, "Kr–C": 0.788, "Molière": 0.858}, "formulas'_errors_in_%_of_r²SCAN's_distance": {"ZBL": 5.0, "Kr–C": 6.1, "Molière": 15.6}, "of_the_methods_but_Hartree–Fock": {"spread_in_%_of_r²SCAN's_distance": 0.5, "against_ZBL": "all stop the atoms closer together"}}, {"energy_eV": 1000, "distance_Å": {"r²SCAN": 0.525, "LDA": 0.524, "PBE0": 0.525, "ωB97M-V": 0.525, "Hartree–Fock": 0.526, "MP2": 0.525, "CCSD(T)": 0.525, "ZBL": 0.539, "Kr–C": 0.546, "Molière": 0.587}, "formulas'_errors_in_%_of_r²SCAN's_distance": {"ZBL": 2.7, "Kr–C": 4.0, "Molière": 11.8}, "of_the_methods_but_Hartree–Fock": {"spread_in_%_of_r²SCAN's_distance": 0.2, "against_ZBL": "all stop the atoms closer together"}}, {"energy_eV": 3000, "distance_Å": {"r²SCAN": 0.3641, "LDA": 0.3635, "PBE0": 0.364, "ωB97M-V": 0.3642, "Hartree–Fock": 0.3644, "MP2": 0.3643, "CCSD(T)": 0.3643, "ZBL": 0.3647, "Kr–C": 0.3688, "Molière": 0.3806}, "formulas'_errors_in_%_of_r²SCAN's_distance": {"ZBL": 0.2, "Kr–C": 1.3, "Molière": 4.5}, "of_the_methods_but_Hartree–Fock": {"spread_in_%_of_r²SCAN's_distance": 0.2, "against_ZBL": "all stop the atoms closer together"}}]}, "momentum_transfer_cross_section": {"about": "The classical scattering integral of 1 − cos θ over the impact area, at that energy in the centre-of-mass frame, by our own quadrature. A calculated curve counts only where it's positive, so the pair's attraction is left out. The nuclear stopping is the energy that the moving atom loses to one at rest, integrated over the impact area, and so is that area times half its loss in a head-on collision. It's for the elements' mean masses, and leaves out electronic stopping.", "values": [{"energy_eV": 100, "area_Å²": {"r²SCAN": 3.6, "LDA": 3.55, "PBE0": 3.62, "ωB97M-V": 3.63, "MP2": 3.6, "CCSD(T)": 3.64, "ZBL": 4.04, "Kr–C": 4.09, "Molière": 4.68}, "formulas'_errors_in_%_of_r²SCAN's_area": {"ZBL": 12.0, "Kr–C": 13.6, "Molière": 30.0}, "nuclear_stopping": {"Ti on Ga": {"energy_in_the_laboratory_eV": 169, "eV_Å²": {"r²SCAN": 293.0, "ZBL": 329.0}}, "Ga on Ti": {"energy_in_the_laboratory_eV": 246, "eV_Å²": {"r²SCAN": 427.0, "ZBL": 479.0}}}}, {"energy_eV": 300, "area_Å²": {"r²SCAN": 2.14, "LDA": 2.12, "PBE0": 2.14, "ωB97M-V": 2.14, "MP2": 2.14, "CCSD(T)": 2.14, "ZBL": 2.34, "Kr–C": 2.39, "Molière": 2.82}, "formulas'_errors_in_%_of_r²SCAN's_area": {"ZBL": 9.4, "Kr–C": 11.8, "Molière": 31.9}, "nuclear_stopping": {"Ti on Ga": {"energy_in_the_laboratory_eV": 506, "eV_Å²": {"r²SCAN": 521.0, "ZBL": 571.0}}, "Ga on Ti": {"energy_in_the_laboratory_eV": 737, "eV_Å²": {"r²SCAN": 760.0, "ZBL": 831.0}}}}, {"energy_eV": 1000, "area_Å²": {"r²SCAN": 1.08, "LDA": 1.08, "PBE0": 1.08, "ωB97M-V": 1.08, "MP2": 1.08, "CCSD(T)": 1.08, "ZBL": 1.17, "Kr–C": 1.2, "Molière": 1.41}, "formulas'_errors_in_%_of_r²SCAN's_area": {"ZBL": 8.0, "Kr–C": 10.7, "Molière": 30.4}, "nuclear_stopping": {"Ti on Ga": {"energy_in_the_laboratory_eV": 1687, "eV_Å²": {"r²SCAN": 882.0, "ZBL": 952.0}}, "Ga on Ti": {"energy_in_the_laboratory_eV": 2457, "eV_Å²": {"r²SCAN": 1280.0, "ZBL": 1390.0}}}}, {"energy_eV": 3000, "area_Å²": {"r²SCAN": 0.555, "LDA": 0.553, "PBE0": 0.555, "ωB97M-V": 0.555, "MP2": 0.555, "CCSD(T)": 0.555, "ZBL": 0.562, "Kr–C": 0.577, "Molière": 0.643}, "formulas'_errors_in_%_of_r²SCAN's_area": {"ZBL": 1.3, "Kr–C": 3.9, "Molière": 15.9}, "nuclear_stopping": {"Ti on Ga": {"energy_in_the_laboratory_eV": 5060, "eV_Å²": {"r²SCAN": 1360.0, "ZBL": 1370.0}}, "Ga on Ti": {"energy_in_the_laboratory_eV": 7370, "eV_Å²": {"r²SCAN": 1970.0, "ZBL": 2000.0}}}}]}, "electronic_states": {"about": "In r²SCAN. The screening is the energy as a share of the bare nuclei's repulsion. The spin is the excess of electrons with one spin over those with the other, or 2S. Where S² is well over S(S + 1), the determinant mixes several spin states, and its spin needn't be the true ground state's. Other methods' spins are given where their lowest configuration's differs. A dipole is positive if the second atom's end is. The next configuration's energy is over the lowest's, and is given only where one that was run lies within 1 eV. It has to differ in its numbers of σ, π, δ or φ electrons, or of doubly filled orbitals.", "values": [{"distance_Å": 0.25, "screening": 0.19, "electrons": "22 σ, 24 π, 7 δ", "spin": 3, "S²": 3.76, "highest_filled_level_eV": -5.36, "dipole_D": -0.24, "spin_in_other_methods": {"LDA": 1}, "next_configuration_eV": 0.72, "starts_tried": 17}, {"distance_Å": 0.3, "screening": 0.148, "electrons": "23 σ, 24 π, 6 δ", "spin": 3, "S²": 3.77, "highest_filled_level_eV": -5.59, "dipole_D": -0.58, "spin_in_other_methods": {"LDA": 1}, "next_configuration_eV": 0.2, "starts_tried": 18}, {"distance_Å": 0.35, "screening": 0.118, "electrons": "23 σ, 24 π, 6 δ", "spin": 3, "S²": 3.77, "highest_filled_level_eV": -4.99, "dipole_D": -1.83, "spin_in_other_methods": {"LDA": 1, "ωB97M-V": 1, "MP2": 1}, "next_configuration_eV": 0.14, "starts_tried": 19}, {"distance_Å": 0.4, "screening": 0.0963, "electrons": "22 σ, 24 π, 7 δ", "spin": 1, "S²": 0.75, "highest_filled_level_eV": -4.21, "dipole_D": -3.71, "spin_in_other_methods": {"Hartree–Fock": 3}, "next_configuration_eV": 0.62, "starts_tried": 21}, {"distance_Å": 0.45, "screening": 0.0767, "electrons": "24 σ, 23 π, 6 δ", "spin": 3, "S²": 3.77, "highest_filled_level_eV": -4.07, "dipole_D": -2.41, "spin_in_other_methods": {"PBE0": 1, "ωB97M-V": 1, "Hartree–Fock": 1, "MP2": 1, "CCSD(T)": 1}, "next_configuration_eV": 0.01, "starts_tried": 21}, {"distance_Å": 0.5, "screening": 0.0602, "electrons": "24 σ, 23 π, 6 δ", "spin": 3, "S²": 3.77, "highest_filled_level_eV": -3.8, "dipole_D": -3.49, "next_configuration_eV": 0.66, "starts_tried": 21}, {"distance_Å": 0.6, "screening": 0.0386, "electrons": "24 σ, 22 π, 7 δ", "spin": 3, "S²": 3.77, "highest_filled_level_eV": -2.6, "dipole_D": -2.69, "spin_in_other_methods": {"Hartree–Fock": 5}, "next_configuration_eV": 0.18, "starts_tried": 24}, {"distance_Å": 0.7, "screening": 0.0262, "electrons": "24 σ, 22 π, 7 δ", "spin": 3, "S²": 3.77, "highest_filled_level_eV": -3.08, "dipole_D": -3.39, "next_configuration_eV": 0.78, "starts_tried": 25}, {"distance_Å": 0.8, "screening": 0.0187, "electrons": "24 σ, 22 π, 7 δ", "spin": 3, "S²": 3.77, "highest_filled_level_eV": -3.02, "dipole_D": -3.94, "next_configuration_eV": 0.51, "starts_tried": 23}, {"distance_Å": 0.9, "screening": 0.0135, "electrons": "24 σ, 23 π, 6 δ", "spin": 3, "S²": 3.77, "highest_filled_level_eV": -3.24, "dipole_D": -5.8, "spin_in_other_methods": {"Hartree–Fock": 5}, "next_configuration_eV": 0.27, "starts_tried": 22}, {"distance_Å": 1.0, "screening": 0.00966, "electrons": "24 σ, 23 π, 6 δ", "spin": 3, "S²": 3.78, "highest_filled_level_eV": -3.25, "dipole_D": -5.68, "spin_in_other_methods": {"Hartree–Fock": 5}, "next_configuration_eV": 0.5, "starts_tried": 16}, {"distance_Å": 1.1, "screening": 0.00686, "electrons": "24 σ, 24 π, 5 δ", "spin": 1, "S²": 0.77, "highest_filled_level_eV": -3.78, "dipole_D": -6.07, "spin_in_other_methods": {"PBE0": 3, "Hartree–Fock": 5}, "next_configuration_eV": 0.07, "starts_tried": 25}, {"distance_Å": 1.2, "screening": 0.0048, "electrons": "24 σ, 24 π, 5 δ", "spin": 1, "S²": 0.78, "highest_filled_level_eV": -3.72, "dipole_D": -5.86, "spin_in_other_methods": {"Hartree–Fock": 5}, "next_configuration_eV": 0.56, "starts_tried": 17}, {"distance_Å": 1.3, "screening": 0.00337, "electrons": "24 σ, 24 π, 5 δ", "spin": 1, "S²": 0.79, "highest_filled_level_eV": -3.46, "dipole_D": -5.71, "next_configuration_eV": 0.62, "starts_tried": 16}, {"distance_Å": 1.4, "screening": 0.00237, "electrons": "24 σ, 24 π, 5 δ", "spin": 1, "S²": 0.8, "highest_filled_level_eV": -3.15, "dipole_D": -5.62, "next_configuration_eV": 0.33, "starts_tried": 19}, {"distance_Å": 1.5, "screening": 0.00167, "electrons": "24 σ, 24 π, 5 δ", "spin": 1, "S²": 0.81, "highest_filled_level_eV": -2.95, "dipole_D": -5.57, "spin_in_other_methods": {"Hartree–Fock": 5}, "next_configuration_eV": 0.02, "starts_tried": 20}, {"distance_Å": 1.6, "screening": 0.00114, "electrons": "25 σ, 24 π, 4 δ", "spin": 1, "S²": 0.77, "highest_filled_level_eV": -3.89, "dipole_D": -1.19, "spin_in_other_methods": {"Hartree–Fock": 5}, "next_configuration_eV": 0.19, "starts_tried": 21}, {"distance_Å": 1.8, "screening": 0.000419, "electrons": "26 σ, 22 π, 5 δ", "spin": 5, "S²": 8.75, "highest_filled_level_eV": -4.04, "dipole_D": -1.46, "spin_in_other_methods": {"LDA": 1, "ωB97M-V": 1, "MP2": 1, "CCSD(T)": 1}, "next_configuration_eV": 0.25, "starts_tried": 30}, {"distance_Å": 2.0, "screening": -4.16e-05, "electrons": "26 σ, 22 π, 5 δ", "spin": 5, "S²": 8.75, "highest_filled_level_eV": -3.98, "dipole_D": -2.1, "next_configuration_eV": 0.51, "starts_tried": 17}, {"distance_Å": 2.2, "screening": -0.000292, "electrons": "26 σ, 22 π, 5 δ", "spin": 5, "S²": 8.75, "highest_filled_level_eV": -3.93, "dipole_D": -2.52, "next_configuration_eV": 0.58, "starts_tried": 18}]}, "convergence_with_the_basis": [{"distance_Å": 0.35, "r²SCAN_eV": {"double_zeta": 3353.4, "triple_zeta": 3306.6, "quadruple_zeta": 3303.6}, "triple_over_quadruple_in_%": 0.1}, {"distance_Å": 0.7, "r²SCAN_eV": {"double_zeta": 375.1, "triple_zeta": 368.2, "quadruple_zeta": 367.7}, "triple_over_quadruple_in_%": 0.1}, {"distance_Å": 1.3, "r²SCAN_eV": {"double_zeta": 25.6, "triple_zeta": 25.47, "quadruple_zeta": 25.41}, "triple_over_quadruple_in_%": 0.2}, {"distance_Å": 1.8, "r²SCAN_eV": {"double_zeta": 2.225, "triple_zeta": 2.288, "quadruple_zeta": 2.289}, "triple_over_quadruple_in_%": -0.1}], "against_VASP": {"about": "How close VASP's PAW files can come. These are other runs than those above: r²SCAN without spin and with Fermi smearing of 0.3 eV, for the pair and its atoms, so that both codes treat spin and occupations alike. The values are free energies. VASP had its PBE-made files, a cubic box of 11 Å and the stated cutoff. Its error is against PySCF with all electrons, and includes those of its frozen cores, its overlapping spheres, its cutoff and its box, and that of PySCF's basis. The box's reached 3.5% in tests with Cs, at 3 eV. VASP's error is given as a percentage only where the all-electron repulsion is over 3 eV. A null is a run that didn't converge or finish, as VASP's may not where its spheres overlap far.", "values": [{"distance_Å": 0.9, "all_electrons_eV": 147.0, "VASP_eV": {"Ti and Ga at 400 eV": 44.04, "Ti_pv and Ga_d at 400 eV": 143.0, "Ti_sv_GW and Ga_sv_GW at 900 eV": 185.7}, "error_in_%": {"Ti and Ga at 400 eV": -70.0, "Ti_pv and Ga_d at 400 eV": -2.7, "Ti_sv_GW and Ga_sv_GW at 900 eV": 26.3}}, {"distance_Å": 1.0, "all_electrons_eV": 94.56, "VASP_eV": {"Ti and Ga at 400 eV": 31.32, "Ti_pv and Ga_d at 400 eV": 86.61, "Ti_sv_GW and Ga_sv_GW at 900 eV": 107.5}, "error_in_%": {"Ti and Ga at 400 eV": -66.9, "Ti_pv and Ga_d at 400 eV": -8.4, "Ti_sv_GW and Ga_sv_GW at 900 eV": 13.7}}, {"distance_Å": 1.1, "all_electrons_eV": 60.48, "VASP_eV": {"Ti and Ga at 400 eV": 22.59, "Ti_pv and Ga_d at 400 eV": 53.59, "Ti_sv_GW and Ga_sv_GW at 900 eV": 64.22}, "error_in_%": {"Ti and Ga at 400 eV": -62.7, "Ti_pv and Ga_d at 400 eV": -11.4, "Ti_sv_GW and Ga_sv_GW at 900 eV": 6.2}}, {"distance_Å": 1.2, "all_electrons_eV": 38.62, "VASP_eV": {"Ti and Ga at 400 eV": 16.5, "Ti_pv and Ga_d at 400 eV": 33.93, "Ti_sv_GW and Ga_sv_GW at 900 eV": 39.63}, "error_in_%": {"Ti and Ga at 400 eV": -57.3, "Ti_pv and Ga_d at 400 eV": -12.1, "Ti_sv_GW and Ga_sv_GW at 900 eV": 2.6}}, {"distance_Å": 1.3, "all_electrons_eV": 24.68, "VASP_eV": {"Ti and Ga at 400 eV": 12.02, "Ti_pv and Ga_d at 400 eV": 22.06, "Ti_sv_GW and Ga_sv_GW at 900 eV": 24.93}, "error_in_%": {"Ti and Ga at 400 eV": -51.3, "Ti_pv and Ga_d at 400 eV": -10.6, "Ti_sv_GW and Ga_sv_GW at 900 eV": 1.0}}, {"distance_Å": 1.4, "all_electrons_eV": 15.71, "VASP_eV": {"Ti and Ga at 400 eV": 8.619, "Ti_pv and Ga_d at 400 eV": 14.53, "Ti_sv_GW and Ga_sv_GW at 900 eV": 15.79}, "error_in_%": {"Ti and Ga at 400 eV": -45.2, "Ti_pv and Ga_d at 400 eV": -7.5, "Ti_sv_GW and Ga_sv_GW at 900 eV": 0.5}}, {"distance_Å": 1.5, "all_electrons_eV": 9.852, "VASP_eV": {"Ti and Ga at 400 eV": 6.008, "Ti_pv and Ga_d at 400 eV": 9.473, "Ti_sv_GW and Ga_sv_GW at 900 eV": 9.906}, "error_in_%": {"Ti and Ga at 400 eV": -39.0, "Ti_pv and Ga_d at 400 eV": -3.8, "Ti_sv_GW and Ga_sv_GW at 900 eV": 0.5}}, {"distance_Å": 1.6, "all_electrons_eV": 5.959, "VASP_eV": {"Ti and Ga at 400 eV": 3.97, "Ti_pv and Ga_d at 400 eV": 5.947, "Ti_sv_GW and Ga_sv_GW at 900 eV": 6.005}, "error_in_%": {"Ti and Ga at 400 eV": -33.4, "Ti_pv and Ga_d at 400 eV": -0.2, "Ti_sv_GW and Ga_sv_GW at 900 eV": 0.8}}, {"distance_Å": 1.8, "all_electrons_eV": 1.585, "VASP_eV": {"Ti and Ga at 400 eV": 1.099, "Ti_pv and Ga_d at 400 eV": 1.716, "Ti_sv_GW and Ga_sv_GW at 900 eV": 1.608}}, {"distance_Å": 2.0, "all_electrons_eV": -0.386, "VASP_eV": {"Ti and Ga at 400 eV": -0.53, "Ti_pv and Ga_d at 400 eV": -0.302, "Ti_sv_GW and Ga_sv_GW at 900 eV": -0.368}}, {"distance_Å": 2.2, "all_electrons_eV": -1.236, "VASP_eV": {"Ti and Ga at 400 eV": -1.29, "Ti_pv and Ga_d at 400 eV": -1.183, "Ti_sv_GW and Ga_sv_GW at 900 eV": -1.219}}]}, "run_times": ["a free atom's levels in PySCF, in r²SCAN and then Hartree–Fock, to choose its frozen core, 2 runs (1 atoms): 3 to 5 s each on 16 vCPUs (AMD EPYC).", "all-electron runs of a free atom in PySCF: a search of its configurations in r²SCAN, and then LDA, PBE0, ωB97M-V, Hartree–Fock, MP2 and CCSD(T), 2 runs (1 atoms): 21 to 135 s each on 16 vCPUs (AMD EPYC).", "all-electron runs of the pair at each distance in PySCF: a search of its configurations in r²SCAN, and then LDA, PBE0, ωB97M-V, Hartree–Fock, MP2 and CCSD(T) (2 atoms): 4,026 s on 32 vCPUs (AMD EPYC).", "a search of the pair's configurations, in all-electron Hartree–Fock in PySCF (2 atoms): 1,577 s on 16 vCPUs (AMD EPYC).", "all-electron runs of a free atom in PySCF, from each high-spin filling of its s and d orbitals: r²SCAN, LDA, PBE0, ωB97M-V, Hartree–Fock, MP2 and CCSD(T) (1 atoms): 83 s on 16 vCPUs (Intel Xeon).", "all-electron r²SCAN single points without spin in PySCF, of the pair and its atoms (2 atoms): 253 s on 16 vCPUs (AMD EPYC)."]}